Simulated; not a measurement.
{"material": "amorphous Be₀.₈La₀.₂O₁.₁ on GaN", "family": "amorphous insulators on GaN and silicon carbide", "design": {"channel": "GaN", "host": "Be", "guest": "La", "share": 0.2, "nitrogen": 0}, "what": "one cell of amorphous Be₀.₈La₀.₂O₁.₁", "formula": "Be48La12O66", "method": "Quenched from the melt with the learned potential PET-MAD, which also gave the vibrations, and relaxed with its cell in r²SCAN (our DFT code). The gap with vibrations is from one snapshot, so its difference from the gap at rest is noisy. A gap is at Γ. It passes over one filled level for every 20 anions, and up to as many empty ones that are spread over fewer than ten atoms. The optical permittivity is from r²SCAN in VASP.", "check_against_measurements": {"summary": "Barriers for holes were compared with 18 photoemission values from three groups, mostly of simple oxides on GaN. A change of insulator within one group's values was 0.63 eV off, against 1.03 eV for predicting no change, but among the metal oxides alone it was hardly better than predicting no change. Barriers for electrons failed the same check (1.6 eV off, no better than no change), and oxynitrides, the interface's own dipole and the other properties are unchecked.", "properties": {"barrier for holes": {"bar": "missed, with an error in a change of 0.63 eV, where 0.5 was allowed and predicting no change gives 1.03", "least_change_taken_as_resolved": "0.65 eV"}}, "failed": {"barrier for electrons": "an error in a change of 1.63 eV, against a bar of 0.50 and 1.60 for predicting no change"}}, "known_limit": "Against 12 measured cases on GaN and SiC, ten of this method's conduction edges were within about 0.8 eV, as often high as low. MgO's was about 3 eV too low, and that of an oxide of Al and Ti 1.5 eV too high. So a change in the barrier for electrons between insulators was no better than predicting none.", "caveats": ["By our own rule, a cell is partly crystallised if its cations' strongest Bragg peak is over half a perfect crystal's. Glassy ones have 0.15 to 0.4 of it, and some lie between.", "The hybrid's gaps of these glasses can miss those of real films by about 2 eV either way. Silica's is 9.9 eV against a measured 8.9 (Afanas'ev and Stesmans, 2000), and MgO's barriers on GaN are 2.3 eV for holes and 0.1 for electrons, against a measured 1.2 and 2.8 (Supardan and colleagues, 2019)."], "quench_ps": 15.3, "partly_crystallised": false, "density_g_cm3": 4.0, "optical_permittivity_zz": 3.255, "gap_ev": {"r2scan": 4.736, "hse06": 5.923, "dielectric_dependent_pbe0": 7.213, "dielectric_dependent_pbe0_with_vibrations": 7.0}, "cations": {"Be": {"anions_around": 3.646, "median_bond_angstrom": 1.616}, "La": {"anions_around": 7.333, "median_bond_angstrom": 2.517}}, "largest_force_left_ev_angstrom": 0.027, "structure_from_learned_potential": {"lattice_angstrom": [[10.933, 0.0, 0.0], [0.0, 10.933, 0.0], [0.0, 0.0, 10.933]], "sites_fractional": [["Be", 0.682, 0.6968, 0.7935], ["La", 0.3597, 0.5803, 0.4734], ["Be", 0.0556, 0.3409, 0.3216], ["O", 0.9749, 0.4148, 0.2253], ["O", 0.8637, 0.2573, 0.0684], ["O", 0.818, 0.7033, 0.9597], ["Be", 0.1096, 0.2506, 0.5514], ["O", 0.9468, 0.6491, 0.3437], ["O", 0.8263, 0.147, 0.5351], ["O", 0.3333, 0.3332, 0.0421], ["Be", 0.9522, 0.7533, 0.0132], ["Be", 0.1915, 0.0543, 0.2653], ["O", 0.7808, 0.3628, 0.4227], ["O", 0.8552, 0.3437, 0.6519], ["Be", 0.0632, 0.8305, 0.5913], ["Be", 0.3419, 0.2496, 0.8957], ["Be", 0.5539, 0.8804, 0.2066], ["O", 0.1703, 0.5973, 0.398], ["La", 0.5924, 0.952, 0.8228], ["O", 0.5867, 0.081, 0.484], ["Be", 0.843, 0.3254, 0.9368], ["Be", 0.3309, 0.5989, 0.7344], ["O", 0.6242, 0.4046, 0.6176], ["Be", 0.4519, 0.4086, 0.101], ["O", 0.1064, 0.2993, 0.048], ["O", 0.4943, 0.9807, 0.2884], ["O", 0.9831, 0.568, 0.8282], ["O", 0.1989, 0.8961, 0.629], ["Be", 0.8652, 0.2839, 0.506], ["O", 0.0088, 0.8074, 0.8757], ["O", 0.5755, 0.754, 0.8555], ["Be", 0.2049, 0.0415, 0.6348], ["O", 0.9402, 0.9114, 0.6149], ["La", 0.7949, 0.0328, 0.079], ["O", 0.2998, 0.4794, 0.6551], ["Be", 0.6853, 0.451, 0.9086], ["O", 0.6465, 0.1794, 0.702], ["O", 0.3285, 0.1089, 0.9345], ["O", 0.2486, 0.1244, 0.152], ["O", 0.398, 0.3797, 0.3993], ["O", 0.809, 0.9567, 0.8776], ["Be", 0.6988, 0.519, 0.6563], ["Be", 0.9234, 0.5637, 0.2314], ["O", 0.3919, 0.5507, 0.8583], ["La", 0.9445, 0.011, 0.4193], ["Be", 0.0823, 0.8902, 0.1641], ["Be", 0.9693, 0.3559, 0.7331], ["Be", 0.2756, 0.3147, 0.3888], ["O", 0.7579, 0.5731, 0.5433], ["Be", 0.2079, 0.3892, 0.7174], ["Be", 0.0634, 0.6921, 0.7807], ["Be", 0.2204, 0.2664, 0.1438], ["O", 0.0842, 0.3697, 0.6543], ["O", 0.0077, 0.2876, 0.4427], ["La", 0.73, 0.3519, 0.2254], ["La", 0.9817, 0.541, 0.5347], ["O", 0.3284, 0.0878, 0.6917], ["O", 0.5607, 0.4548, 0.9876], ["Be", 0.2783, 0.8043, 0.7269], ["O", 0.7307, 0.9302, 0.3803], ["O", 0.0857, 0.1153, 0.6079], ["Be", 0.8134, 0.8649, 0.648], ["Be", 0.844, 0.5796, 0.8645], ["O", 0.1785, 0.5194, 0.9709], ["O", 0.7098, 0.5553, 0.7942], ["O", 0.2456, 0.2583, 0.5102], ["Be", 0.2102, 0.3814, 0.971], ["Be", 0.0549, 0.9287, 0.9603], ["O", 0.2135, 0.6855, 0.8003], ["Be", 0.2784, 0.8376, 0.9635], ["Be", 0.604, 0.2285, 0.8463], ["O", 0.5922, 0.4999, 0.3721], ["O", 0.0765, 0.0808, 0.9258], ["O", 0.1311, 0.7722, 0.2273], ["La", 0.4795, 0.126, 0.1186], ["Be", 0.4459, 0.7995, 0.556], ["O", 0.38, 0.7158, 0.6521], ["Be", 0.8566, 0.8181, 0.8564], ["O", 0.332, 0.891, 0.8391], ["Be", 0.0787, 0.7262, 0.3537], ["Be", 0.2098, 0.0626, 0.0175], ["O", 0.4164, 0.5219, 0.1887], ["Be", 0.0814, 0.2279, 0.9163], ["Be", 0.8368, 0.5916, 0.0578], ["La", 0.9139, 0.0921, 0.736], ["O", 0.0868, 0.837, 0.4459], ["Be", 0.9811, 0.325, 0.1109], ["O", 0.5927, 0.9203, 0.0772], ["Be", 0.3215, 0.0299, 0.8183], ["Be", 0.0443, 0.5561, 0.9545], ["O", 0.7154, 0.9654, 0.6327], ["Be", 0.6937, 0.1058, 0.5816], ["O", 0.9625, 0.2875, 0.8556], ["Be", 0.7159, 0.3139, 0.6981], ["O", 0.4647, 0.2983, 0.8296], ["O", 0.7899, 0.7654, 0.7384], ["O", 0.8186, 0.4737, 0.9721], ["O", 0.0426, 0.6994, 0.6405], ["Be", 0.3839, 0.942, 0.3683], ["La", 0.7088, 0.6989, 0.3692], ["O", 0.6833, 0.1284, 0.2373], ["Be", 0.6811, 0.4494, 0.4789], ["O", 0.1855, 0.9188, 0.0337], ["O", 0.9618, 0.8814, 0.0777], ["O", 0.3162, 0.7146, 0.0212], ["O", 0.1903, 0.3256, 0.2751], ["Be", 0.6314, 0.0459, 0.3463], ["O", 0.5523, 0.7474, 0.2402], ["O", 0.3572, 0.8259, 0.4483], ["O", 0.0591, 0.015, 0.2423], ["Be", 0.2762, 0.619, 0.9162], ["O", 0.2597, 0.0088, 0.3798], ["O", 0.2148, 0.3084, 0.8431], ["Be", 0.2227, 0.8873, 0.4679], ["La", 0.4448, 0.246, 0.5906], ["La", 0.2087, 0.59, 0.1806], ["O", 0.5794, 0.8069, 0.5299], ["O", 0.7167, 0.3226, 0.8518], ["Be", 0.4655, 0.4349, 0.8793], ["La", 0.5295, 0.6734, 0.0457], ["Be", 0.6436, 0.9315, 0.5064], ["Be", 0.4848, 0.4322, 0.2954], ["O", 0.9885, 0.6172, 0.0745], ["O", 0.521, 0.3242, 0.1962], ["O", 0.7843, 0.5743, 0.1877], ["O", 0.6113, 0.1278, 0.9479]]}, "structure_after_r2scan": {"lattice_angstrom": [[10.773, -0.036, 0.105], [-0.036, 10.964, 0.122], [0.105, 0.122, 11.093]], "sites_fractional": [["Be", 0.6799, 0.6996, 0.7943], ["La", 0.3653, 0.5819, 0.4735], ["Be", 0.0567, 0.3402, 0.3209], ["O", 0.9755, 0.4118, 0.224], ["O", 0.862, 0.2587, 0.0686], ["O", 0.8135, 0.7014, 0.9625], ["Be", 0.1106, 0.2513, 0.5515], ["O", 0.9475, 0.6436, 0.3402], ["O", 0.8247, 0.1475, 0.537], ["O", 0.3351, 0.3323, 0.0455], ["Be", 0.9501, 0.7512, 0.0126], ["Be", 0.1883, 0.0498, 0.2589], ["O", 0.7786, 0.3645, 0.4281], ["O", 0.8567, 0.3426, 0.6511], ["Be", 0.0592, 0.8273, 0.5908], ["Be", 0.3426, 0.2464, 0.8901], ["Be", 0.5509, 0.8833, 0.2019], ["O", 0.1736, 0.5959, 0.3967], ["La", 0.5857, 0.9581, 0.8338], ["O", 0.5859, 0.0794, 0.4847], ["Be", 0.8417, 0.3263, 0.9369], ["Be", 0.3323, 0.5988, 0.733], ["O", 0.6226, 0.4088, 0.62], ["Be", 0.4541, 0.4093, 0.1013], ["O", 0.106, 0.296, 0.0482], ["O", 0.496, 0.9811, 0.2877], ["O", 0.9846, 0.5694, 0.8341], ["O", 0.198, 0.8959, 0.6249], ["Be", 0.8647, 0.2849, 0.5084], ["O", 0.0088, 0.8083, 0.8777], ["O", 0.574, 0.758, 0.8578], ["Be", 0.2045, 0.0409, 0.6317], ["O", 0.9385, 0.9117, 0.6143], ["La", 0.8022, 0.0365, 0.0794], ["O", 0.3024, 0.4796, 0.6553], ["Be", 0.6836, 0.4511, 0.9076], ["O", 0.6458, 0.1805, 0.7029], ["O", 0.3304, 0.1069, 0.9308], ["O", 0.2488, 0.1206, 0.1476], ["O", 0.3973, 0.3834, 0.3979], ["O", 0.8085, 0.9573, 0.8809], ["Be", 0.6968, 0.5232, 0.6582], ["Be", 0.9223, 0.5623, 0.2293], ["O", 0.3927, 0.5502, 0.8543], ["La", 0.9497, 0.0163, 0.4228], ["Be", 0.0795, 0.8865, 0.1627], ["Be", 0.9698, 0.3522, 0.7322], ["Be", 0.2766, 0.3133, 0.3864], ["O", 0.7582, 0.5764, 0.5438], ["Be", 0.2091, 0.3898, 0.7206], ["Be", 0.0637, 0.6902, 0.7813], ["Be", 0.222, 0.2638, 0.1421], ["O", 0.0877, 0.3662, 0.655], ["O", 0.009, 0.2914, 0.4447], ["La", 0.7327, 0.3491, 0.2333], ["La", 0.9854, 0.5403, 0.5335], ["O", 0.3249, 0.0906, 0.6915], ["O", 0.558, 0.4537, 0.9867], ["Be", 0.2779, 0.8039, 0.7255], ["O", 0.7374, 0.9327, 0.3856], ["O", 0.0842, 0.1149, 0.6068], ["Be", 0.8097, 0.8664, 0.651], ["Be", 0.8432, 0.5814, 0.8663], ["O", 0.1807, 0.5176, 0.9742], ["O", 0.7082, 0.558, 0.7943], ["O", 0.2475, 0.2544, 0.507], ["Be", 0.213, 0.3805, 0.9728], ["Be", 0.0544, 0.9271, 0.9611], ["O", 0.2137, 0.6848, 0.8012], ["Be", 0.2782, 0.8358, 0.9604], ["Be", 0.6028, 0.2324, 0.847], ["O", 0.5916, 0.5052, 0.3752], ["O", 0.0743, 0.08, 0.9291], ["O", 0.1334, 0.7721, 0.2272], ["La", 0.4819, 0.1305, 0.1193], ["Be", 0.4457, 0.8002, 0.5534], ["O", 0.3804, 0.7175, 0.6511], ["Be", 0.8557, 0.8199, 0.8587], ["O", 0.328, 0.8917, 0.835], ["Be", 0.0799, 0.724, 0.3523], ["Be", 0.2107, 0.0606, 0.0165], ["O", 0.4192, 0.5232, 0.1869], ["Be", 0.0792, 0.2271, 0.9183], ["Be", 0.8345, 0.5874, 0.0579], ["La", 0.9109, 0.0935, 0.7352], ["O", 0.0836, 0.8307, 0.4464], ["Be", 0.981, 0.3238, 0.1115], ["O", 0.5868, 0.9257, 0.0729], ["Be", 0.3164, 0.0305, 0.8161], ["Be", 0.0463, 0.5558, 0.9569], ["O", 0.7083, 0.9641, 0.6375], ["Be", 0.6904, 0.104, 0.5841], ["O", 0.9611, 0.2864, 0.8556], ["Be", 0.7149, 0.3161, 0.6975], ["O", 0.4655, 0.3004, 0.8286], ["O", 0.7932, 0.7667, 0.7432], ["O", 0.8156, 0.4731, 0.9725], ["O", 0.0422, 0.6967, 0.6431], ["Be", 0.3821, 0.9419, 0.3656], ["La", 0.7131, 0.7019, 0.3669], ["O", 0.6892, 0.1272, 0.2387], ["Be", 0.6813, 0.4549, 0.4815], ["O", 0.186, 0.9167, 0.0324], ["O", 0.9588, 0.876, 0.0785], ["O", 0.3189, 0.7135, 0.0176], ["O", 0.1923, 0.3198, 0.2731], ["Be", 0.6341, 0.0445, 0.3479], ["O", 0.5592, 0.7508, 0.2364], ["O", 0.3565, 0.8259, 0.4469], ["O", 0.0529, 0.0123, 0.2361], ["Be", 0.2793, 0.6185, 0.9156], ["O", 0.2538, 0.0053, 0.3744], ["O", 0.2159, 0.31, 0.8459], ["Be", 0.2198, 0.8841, 0.4669], ["La", 0.4463, 0.2492, 0.589], ["La", 0.2094, 0.5895, 0.1794], ["O", 0.581, 0.8033, 0.5242], ["O", 0.7166, 0.326, 0.8486], ["Be", 0.4647, 0.4351, 0.8792], ["La", 0.537, 0.6727, 0.0473], ["Be", 0.6453, 0.93, 0.5084], ["Be", 0.4859, 0.4362, 0.2946], ["O", 0.9881, 0.6161, 0.0741], ["O", 0.523, 0.3271, 0.1991], ["O", 0.782, 0.5713, 0.1873], ["O", 0.6142, 0.1349, 0.9507]]}, "run_times": ["r²SCAN and HSE06 on the channel's crystal in our DFT code (4 atoms): 11 s on 16 vCPUs (Intel Xeon).", "melt, quench and vibrations of the glass with PET-MAD, 6 runs (126 atoms): 3,064 to 4,142 s each on 4 vCPUs (AMD EPYC).", "r²SCAN relaxation of the glass in our DFT code, 6 runs (126 atoms): 111 to 193 s each on 16 vCPUs (AMD EPYC, Intel Xeon).", "levels of the glass in our DFT code, once with HSE06 and twice with dielectric-dependent PBE0, 6 runs (126 atoms): 184 to 277 s each on 16 vCPUs (AMD EPYC, Intel Xeon).", "melt and quench of the insulator on the channel with PET-MAD, 10 runs (324 atoms): 1,222 to 2,664 s each on 16 vCPUs (AMD EPYC, Intel Xeon).", "r²SCAN relaxation of the stack in our DFT code, 10 runs (414 atoms): 381 to 1,903 s each on 16 vCPUs (Intel Xeon)."]}